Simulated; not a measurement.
{"formula": "Ag2AlAsS4", "space_group": "P1", "property": "electric field gradients and quadrupole couplings", "method": {"name": "r²SCAN", "program": "dft", "known_error": "In our tests on 74 crystals, 83 quadrupole couplings of various elements lay typically 10% from the measured ones, and within 25% four times in five, though small ones can be far off."}, "notes": ["The gradients are for atoms at rest. Vzz is the tensor's principal value of largest size. A coupling is the size of eQVzz/h, for the isotope's tabulated quadrupole moment Q (Stone, IAEA, INDC(NDS)-0833, 2021). A site's number counts its element's sites in the structure's order.", "The remaining notes are on the crystal's structure and ground state.", "r²SCAN puts Cu's and Ag's filled d levels too high, so such a compound's gap is typically 0.6 to 1.1 eV too narrow, and can close."], "caution": "Some of these results are doubtful; see the notes after them.", "structure": {"cell": {"a": 5.193, "b": 6.283, "c": 6.364, "alpha": 71.73, "beta": 67.52, "gamma": 88.49}, "sites": [["Ag", "1a", 0, 0, 0], ["Ag", "1a", 0.1957, 0.6367, 0.5636], ["Al", "1a", 0.4594, 0.4961, 0.0044], ["As", "1a", 0.6971, 0.2619, 0.4622], ["S", "1a", 0.1368, 0.186, 0.2536], ["S", "1a", 0.3862, 0.8097, 0.7777], ["S", "1a", 0.6532, 0.6141, 0.2235], ["S", "1a", 0.8047, 0.3361, 0.7593]], "relaxed_in": "r²SCAN", "starting_structure": "a calculated one from the Alexandria database"}, "values": {"sites": {"Ag1": {"Vzz_1e21_V_per_m2": -7.22, "asymmetry": 0.75}, "Ag2": {"Vzz_1e21_V_per_m2": 17.2, "asymmetry": 0.42}, "Al": {"Vzz_1e21_V_per_m2": -2.56, "asymmetry": 0.37, "isotope": "27Al", "quadrupole_coupling_size_MHz": 9.08, "highest_NQR_line_MHz": 2.65}, "As": {"Vzz_1e21_V_per_m2": -13.7, "asymmetry": 0.18, "Vzz_axis": "at 58° to its shortest bond (to S)", "isotope": "75As", "quadrupole_coupling_size_MHz": 103, "highest_NQR_line_MHz": 51.8}, "S1": {"Vzz_1e21_V_per_m2": 12.9, "asymmetry": 0.62, "isotope": "33S", "quadrupole_coupling_size_MHz": 21.6, "highest_NQR_line_MHz": 11.5}, "S2": {"Vzz_1e21_V_per_m2": 3.75, "asymmetry": 0.88, "isotope": "33S", "quadrupole_coupling_size_MHz": 6.3, "highest_NQR_line_MHz": 3.53}, "S3": {"Vzz_1e21_V_per_m2": 9.79, "asymmetry": 0.49, "isotope": "33S", "quadrupole_coupling_size_MHz": 16.4, "highest_NQR_line_MHz": 8.54}, "S4": {"Vzz_1e21_V_per_m2": 12.2, "asymmetry": 0.24, "isotope": "33S", "quadrupole_coupling_size_MHz": 20.4, "highest_NQR_line_MHz": 10.3}}}, "ground_state": {"method": "r²SCAN", "program": "dft", "energy_above_hull_meV_per_atom": 104, "magnetic_order": "none"}, "notes_on_the_results": {"notes": ["By Löwdin's projections, As's p orbital along the axis of Vzz holds 1.04 electrons, and the two across it 0.81 each on average. These counts move charge from anions to cations, so they compare only between sites with like neighbours, and to about 0.03 electron. In our tests such counts followed large changes of a gradient, but not always those of about 10%.", "Where the asymmetry is near 1, Vzz's sign and axis say little."]}, "run_times": {"this_property": ["r²SCAN single point with electric field gradients (8 atoms, 240 k-points): 11 s on 16 vCPUs (AMD EPYC).", "r²SCAN single point (8 atoms, 240 k-points): 13 s on 16 vCPUs (AMD EPYC).", "Together these used 6.4 vCPU-minutes."]}}